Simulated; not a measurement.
{"formula": "Sm2OSeF2", "space_group": "P6_3/m", "property": "relaxed structure and formation energy", "method": {"name": "r²SCAN", "program": "our DFT code", "known_error": "On compounds of trivalent lanthanides with 4f in the core in our tests, it missed measured volumes by 1.5% and five formation enthalpies by 0.1 eV per atom on average. Its competing phases and elements may have used any of our builds. Put on one zero, their energies agreed within 0.13 meV per atom in nine of ten, but about one magnetic run in fifty ended in another state."}, "notes": ["A learned potential took the relaxation's first steps, and DFT finished it. No distortion of lower symmetry was looked for, except any that an order of spins or orbitals brings, so the crystal may be unstable against one.", "The hull is built from a list of measured and predicted phases of these elements, in the same method. Most of those were relaxed by a learned potential and then loosely by DFT, which in a few left the potential's cell as it was.", "A label such as Sm1 counts that element's sites, in the structure's order.", "Our list of phases has no other structure of this formula, so none was compared.", "Sm is calculated as trivalent, with its 4f electrons held in the core, so their moment and levels are left out. Its PAW file is pslibrary's, regenerated with an added f projector that was set by agreement with VASP.", "Holding 4f in the core leaves false steps in formation energy from one lanthanide to the next. In our tests against measurement, and relative to La₂O₃, the sesquioxides in plain r²SCAN are bound too weakly by 0.4 eV for each Pr, 0.25 for Nd and 0.1 for Sm, and too strongly by up to 0.1 for Tb to Er and 0.2 for Tm. Gd's and Lu's, with 4f in the valence, are 0.15 and 0.2 too weak on that scale. The steps are smaller in alloys. The energy above the hull mostly cancels these steps. A frozen 4f shell overstates the lanthanides' contraction. In our r²SCAN tests against measured cells, insulators' volumes were typically 2% too large with Pr or Nd and 1 to 2% too small with Dy to Tm, against 0.5% too large with Y, La or Lu. Sm's empty 4f level may really lie below the conduction band, and narrow the gap.", "The gap in r²SCAN is usually too narrow, unless a real 4f level lies inside it."], "values": {"formation_energy_eV_per_atom": -3.726, "energy_above_hull_meV_per_atom": 0, "band_gap_eV": 3.23, "gap_is_direct": true, "least_direct_gap_eV": 3.23, "density_g_per_cm3": 7.04, "volume_Å3_per_atom": 17.05, "magnetic_order_without_4f_moments": "none", "dimensions_of_bonding": 3, "is_polar": false, "nearest_neighbours_Å": {"Sm–O": 2.31, "Sm–F": 2.4, "Sm–Se": 3.08}, "neighbours": {"Sm1": "1 O at 2.31 Å, 6 F at 2.40 to 2.46 Å and 2 Se at 3.09 Å", "Sm2": "3 O (1 at 2.31 and 2 at 2.32 Å), 1 F at 2.45 Å and 4 Se (2 at 3.08 and 2 at 3.10 Å) [1 more Se at 3.94 Å]", "O": "4 Sm (2 at 2.31 and 2 at 2.32 Å)", "Se": "6 Sm (2 at 3.08, 2 at 3.09 and 2 at 3.10 Å)", "F1": "4 Sm (2 at 2.41, 1 at 2.45 and 1 at 2.46 Å)", "F2": "3 Sm (1 at 2.40 and 2 at 2.43 Å)"}, "shortest_distances_of_other_pairs_Å": {"Sm–Sm": 3.59}, "lowest_mixture_of_other_formulas": [{"formula": "Sm2SeF4", "space_group": "R-3m", "share_of_atoms": 0.583, "formation_energy_eV_per_atom": -3.959, "structure_is_by_analogy": true}, {"formula": "Sm2O2Se", "space_group": "P-3m1", "share_of_atoms": 0.417, "formation_energy_eV_per_atom": -3.37, "structure_is_from": "the Materials Project"}], "energy_above_that_mixture_meV_per_atom": -13}, "structure": {"cell": {"a": 13.617, "c": 3.822}, "sites": [["Sm", "6h", 0.0553, 0.2888, 0.25], ["Sm", "6h", 0.1183, 0.6035, 0.25], ["O", "6h", 0.4269, 0.0147, 0.25], ["Se", "6h", 0.4865, 0.2812, 0.25], ["F", "6h", 0.0669, 0.7522, 0.25], ["F", "6h", 0.2088, 0.1072, 0.25]], "relaxed_in": "r²SCAN", "before_relaxation": {"source": "a calculated one from the Materials Project", "space_group": "P6_3/m", "cell": {"a": 13.73, "c": 3.85}, "sites": [["Sm", "6h", 0.0544, 0.2884, 0.25], ["Sm", "6h", 0.1184, 0.603, 0.25], ["O", "6h", 0.427, 0.0148, 0.25], ["Se", "6h", 0.4869, 0.2815, 0.25], ["F", "6h", 0.0682, 0.7531, 0.25], ["F", "6h", 0.2082, 0.1078, 0.25]]}}, "notes_on_the_results": {"notes": ["Through its 1 O, 2 Se and 6 F, Sm1 shares faces with 4 Sm, edges with 6 Sm, and corners with 4 Sm. Through its 3 O, 4 Se and 1 F, Sm2 shares faces with 4 Sm, edges with 6 Sm, and corners with 8 Sm.", "The formation energy is relative to rhombohedral Sm, O₂ molecules, trigonal Se and F₂ molecules.", "The relaxed crystal is itself among the listed phases, one from the Materials Project, and the Materials Project or the COD lists a sample in its space group.", "No moments survive from a start with parallel spins.", "The band gap is direct, at Γ."]}, "run_times": {"relaxation_and_ground_state": ["The learned potential PET-OMat, first guess at the structure, which DFT may not use (36 atoms): 9 s on 4 vCPUs (AMD EPYC).", "Our DFT code, r²SCAN single point, 2 runs (36 atoms): 11 s (90 k-points) and 14 s (24 k-points, spin-polarised) on 16 vCPUs (AMD EPYC).", "Our DFT code, r²SCAN relaxation (36 atoms, 24 k-points, 6 steps): 15 s on 16 vCPUs (AMD EPYC).", "Our DFT code, r²SCAN single point with band energies (36 atoms, 24 k-points, bands at 40 k-points): 20 s on 16 vCPUs (AMD EPYC).", "Our DFT code, r²SCAN single point with band energies (36 atoms, 24 k-points, bands at 3 k-points): 31 s on 4 vCPUs (Intel Xeon).", "Together these used 19 vCPU-minutes."]}}